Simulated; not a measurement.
{"formula": "PtCu3Au4", "space_group": "C2/m", "property": "relaxed structure and formation energy", "method": {"name": "r²SCAN", "program": "dft", "known_error": "On alloys and other crystals with few anions or none in our tests, it missed measured formation enthalpies by 0.05 eV per atom and volumes by 1.5% on average. Its competing phases and elements may have used any of our builds. Put on one zero, their energies agreed within 0.13 meV per atom in nine of ten, but about one magnetic run in fifty ended in another state."}, "notes": ["A learned potential took the relaxation's first steps, and DFT finished it. No distortion of lower symmetry was looked for, except any that an order of spins or orbitals brings, so the crystal may be unstable against one.", "The values with spin–orbit coupling rest on a further run, with no atom moved. All the others leave it out.", "The hull is built from a list of measured and predicted phases of these elements, in the same method. Most of those were relaxed by a learned potential and then loosely by DFT, which in a few left the potential's cell as it was.", "In our tests the cohesive energies of 22 transition metals missed by 0.4 eV per atom on average, and a compound carries its elements' errors in proportion.", "The states at the Fermi level are averaged over about 0.1 eV.", "A label such as Cu1 counts that element's sites, in the structure's order.", "The formation energy is relative to fcc Pt, fcc Cu and fcc Au.", "Our list of phases has no other structure of this formula, so none was compared."], "values": {"formation_energy_eV_per_atom": 0.013, "energy_above_hull_meV_per_atom": 98, "cohesive_energy_eV_per_atom": 3.87, "band_gap_eV": 0.0, "states_at_fermi_level_per_eV_per_atom": 0.3, "unenhanced_sommerfeld_coefficient_mJ_per_K2_per_mol_of_atoms": 0.71, "density_g_per_cm3": 16.01, "volume_Å3_per_atom": 15.21, "magnetic_order": "none", "formation_energy_with_spin_orbit_eV_per_atom": 0.004, "band_gap_with_spin_orbit_eV": 0.0, "states_at_fermi_level_with_spin_orbit_per_eV_per_atom": 0.29, "dimensions_of_bonding": 3, "is_polar": false, "nearest_neighbours_Å": {"Cu–Au": 2.66, "Pt–Cu": 2.8}, "neighbours": {"Pt": "4 Cu at 2.80 Å, 6 Au (2 at 2.81 and 4 at 2.82 Å) and 2 Pt at 2.87 Å [cuboctahedron]", "Cu1": "6 Au (4 at 2.78 and 2 at 2.84 Å), 4 Pt at 2.80 Å and 2 Cu at 2.87 Å [cuboctahedron]", "Cu2": "6 Au at 2.66 to 2.70 Å and 6 Cu (2 at 2.79, 2 at 2.82 and 2 at 2.87 Å) [cuboctahedron]", "Au1": "5 Cu (2 at 2.68, 1 at 2.70 and 2 at 2.78 Å), 6 Au (2 at 2.79, 2 at 2.81 and 2 at 2.87 Å) and 1 Pt at 2.81 Å [anticuboctahedron]", "Au2": "4 Cu (1 at 2.66, 2 at 2.67 and 1 at 2.84 Å), 6 Au (2 at 2.79, 2 at 2.81 and 2 at 2.87 Å) and 2 Pt at 2.82 Å [anticuboctahedron]"}, "lowest_mixture_of_other_formulas": [{"formula": "PtCu2Au2", "space_group": "I4/mmm", "share_of_atoms": 0.625, "formation_energy_eV_per_atom": -0.108, "structure_is_from": "our own calculations"}, {"formula": "CuAu2", "space_group": "I4/mmm", "share_of_atoms": 0.375, "formation_energy_eV_per_atom": -0.046, "structure_is_from": "Alexandria"}], "energy_above_that_mixture_meV_per_atom": 98}, "structure": {"cell": {"a": 18.276, "b": 2.865, "c": 4.813, "beta": 105.01}, "sites": [["Pt", "2a", 0, 0, 0], ["Cu", "2d", 0, 0.5, 0.5], ["Cu", "4i", 0.2503, 0, 0.2521], ["Au", "4i", 0.1284, 0, 0.4725], ["Au", "4i", 0.3691, 0, 0.0277]], "relaxed_in": "r²SCAN", "before_relaxation": {"source": "a calculated one from the Alexandria database", "space_group": "C2/m", "cell": {"a": 18.469, "b": 2.896, "c": 4.88, "beta": 104.9}, "sites": [["Pt", "2a", 0, 0, 0], ["Cu", "2d", 0, 0.5, 0.5], ["Cu", "4i", 0.2502, 0, 0.2528], ["Au", "4i", 0.1281, 0, 0.4692], ["Au", "4i", 0.3696, 0, 0.0315]]}}, "notes_on_the_results": {"notes": ["No lower state came from starting with parallel or opposed spins."]}, "run_times": {"relaxation_and_ground_state": ["The learned potential PET-MAD, first guess at the structure, which DFT may not use (8 atoms): 13 s on 4 vCPUs (AMD EPYC).", "r²SCAN single point, 7 runs (8 atoms): from 17 s (288 k-points, light settings) to 41 s (288 k-points, spin-polarised, light settings) on 4 vCPUs (Intel Xeon), summing to 3.2 min.", "r²SCAN single point, 5 runs: from 19 s (16 atoms, 147 k-points, spin-polarised, light settings) to 45 s (16 atoms, 168 k-points, spin-polarised, light settings) on 16 vCPUs (Intel Xeon), summing to 2.6 min.", "r²SCAN relaxation, 2 runs (8 atoms, 5 steps): 10 s (360 k-points) and 23 s (784 k-points) on 16 vCPUs (Intel Xeon).", "r²SCAN single point with band energies (8 atoms, 405 k-points, bands at 528 k-points): 22 s on 16 vCPUs (Intel Xeon).", "r²SCAN single point with density of states (8 atoms, 200 k-points, 1,600-point k-mesh for the density of states): 15 s on 16 vCPUs (Intel Xeon).", "r²SCAN+SOC single point with density of states (8 atoms, 200 k-points, 1,600-point k-mesh for the density of states): 80 s on 16 vCPUs (Intel Xeon).", "Together these used 96 vCPU-minutes."]}}